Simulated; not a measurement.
{"formula": "Rb2SrMgI6", "space_group": "R-3", "property": "electric field gradients and quadrupole couplings", "method": {"name": "r²SCAN+rVV10", "program": "dft", "known_error": "In our tests on 74 crystals, 83 quadrupole couplings of various elements lay typically 10% from the measured ones, and within 25% four times in five, though small ones can be far off."}, "notes": ["The gradients are for atoms at rest. Vzz is the tensor's principal value of largest size. A coupling is the size of eQVzz/h, for the isotope's tabulated quadrupole moment Q (Stone, IAEA, INDC(NDS)-0833, 2021).", "Spin–orbit coupling is left out, which can move the gradients at and beside I. In our tests it moved some heavy elements' by next to nothing, and Bi's in Bi₂Se₃ by over half.", "The remaining notes are on the crystal's structure and ground state.", "The gap of a halide in r²SCAN+rVV10 is typically 25 to 35% too narrow, by our tests.", "With spin–orbit coupling a gap in r²SCAN+rVV10 is usually too narrow, so it needn't be nearer the real one than the gap without."], "values": {"sites": {"Rb": {"Vzz_1e21_V_per_m2": 1.98, "asymmetry": 0.0, "isotope": "87Rb", "quadrupole_coupling_size_MHz": 6.4, "highest_NQR_line_MHz": 3.2}, "Sr": {"Vzz_1e21_V_per_m2": 1.51, "asymmetry": 0.0, "isotope": "87Sr", "quadrupole_coupling_size_MHz": 11.1, "highest_NQR_line_MHz": 1.86}, "Mg": {"Vzz_1e21_V_per_m2": 0.09, "asymmetry": 0.0, "isotope": "25Mg", "quadrupole_coupling_size_MHz": 0.435, "highest_NQR_line_MHz": 0.131}, "I": {"Vzz_1e21_V_per_m2": 19.1, "asymmetry": 0.05, "Vzz_axis": "towards a neighbouring Mg", "isotope": "127I", "quadrupole_coupling_size_MHz": 318, "highest_NQR_line_MHz": 95.2}}}, "structure": {"cell": {"a": 8.594, "c": 20.11}, "sites": [["Rb", "6c", 0, 0, 0.2634], ["Sr", "3a", 0, 0, 0], ["Mg", "3b", 0, 0, 0.5], ["I", "18f", 0.0229, 0.4315, 0.2484]], "relaxed_in": "r²SCAN+rVV10", "starting_structure": "a calculated one from the Alexandria database"}, "ground_state": {"method": "r²SCAN+rVV10", "program": "dft", "energy_above_hull_meV_per_atom": 45, "magnetic_order": "none"}, "notes_on_the_results": {"notes": ["Among the atoms of I, Vzz lies along 3 different directions.", "By Löwdin's projections, I's p orbital along the axis of Vzz holds 1.80 electrons, and the two across it 1.90 each on average. These counts move charge from anions to cations, so they compare only between sites with like neighbours, and to about 0.03 electron. In our tests an imbalance of under 0.2 electron followed the gradient poorly.", "The remaining notes are on the crystal's structure and ground state.", "The crystal's relaxation began in space group R3 with 10 atoms in the primitive cell, and ended within 0.03 Å of the higher symmetry of space group R-3."]}, "run_times": {"this_property": ["r²SCAN+rVV10 single point with electric field gradients (10 atoms, 98 k-points): 52 s on 4 vCPUs (Intel Xeon).", "r²SCAN+rVV10 single point (10 atoms, 98 k-points): 75 s on 4 vCPUs (Intel Xeon).", "Together these used 8.5 vCPU-minutes."]}}